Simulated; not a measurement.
{"formula": "Ba3Gd4O9", "space_group": "R32", "property": "Raman spectrum", "method": {"name": "harmonic modes at Γ, from force constants by displacements in r²SCAN, and Born charges and Raman tensors by perturbation theory in PBEsol, with Placzek's formula for a powder's areas at 532 nm and 300 K, off resonance", "program": "The DFT code, with our own scripts for the modes, their symmetries and their areas", "known_error": "In our tests on 11 magnets with a gap, ten of them with a U, half of 62 measured Raman lines were met within 1.2%, and nine in ten within 3.8%."}, "notes": ["Strongest means of largest area. Widths aren't calculated, and a narrow line may stand taller.", "At third order the DFT code takes a magnet only in a GGA without a U, whose gap is usually far too narrow, and the response may then be several times too large. So the lines' areas, the permittivity and any longitudinal frequency are unsettled, and nothing that rests on them counts as a value.", "Only a few kinds of bond are examined in naming a mode's motion, so it may also stretch others.", "Polar modes are given at their transverse frequencies, with only the Raman area that is scattered within about 15 cm⁻¹ of those. Their longitudinal and oblique waves scatter at other frequencies, and are left out of the lines, the total and the shares.", "Scattering by magnons is left out.", "Wavevectors q are in the reciprocal axes of the conventional cell.", "The remaining notes are on the crystal's structure and ground state.", "The gap in r²SCAN is typically 20 to 30% too narrow, by our tests.", "r²SCAN can choose the wrong magnetic order, or give one to a crystal that really has none."], "caution": "Some of these results are doubtful; see the notes after them.", "values": {"lines_allowed_by_symmetry": 22, "strongest_line_cm-1": null, "strongest_line_percent_of_area": null, "strongest_line_efficiency_1e-9_per_cm_per_sr": null, "total_efficiency_1e-9_per_cm_per_sr": null, "lines": [{"frequency_cm-1": 72, "symmetry": "E", "area_percent_of_strongest": null, "kinetic_energy_and_motion": "Ba 42%, Gd 31%, O 27%"}, {"frequency_cm-1": 77, "symmetry": "E", "area_percent_of_strongest": null, "kinetic_energy_and_motion": "Ba 72%, Gd 25%"}, {"frequency_cm-1": 97, "symmetry": "A1", "area_percent_of_strongest": null, "kinetic_energy_and_motion": "Ba 74%, Gd 25%"}, {"frequency_cm-1": 107, "symmetry": "E", "area_percent_of_strongest": null, "kinetic_energy_and_motion": "Ba 75%, Gd 16%"}, {"frequency_cm-1": 125, "symmetry": "A1", "area_percent_of_strongest": null, "kinetic_energy_and_motion": "Gd 86%"}, {"frequency_cm-1": 131, "symmetry": "E", "area_percent_of_strongest": null, "kinetic_energy_and_motion": "Gd 67%, Ba 24%"}, {"frequency_cm-1": 138, "symmetry": "E", "area_percent_of_strongest": null, "kinetic_energy_and_motion": "Gd 49%, Ba 28%, O 23%"}, {"frequency_cm-1": 152, "symmetry": "E", "area_percent_of_strongest": null, "kinetic_energy_and_motion": "O 74%, Ba 18%"}, {"frequency_cm-1": 180, "symmetry": "E", "area_percent_of_strongest": null, "kinetic_energy_and_motion": "Gd 68%, O 32%"}, {"frequency_cm-1": 186, "symmetry": "A1", "area_percent_of_strongest": null, "kinetic_energy_and_motion": "Gd 79%"}, {"frequency_cm-1": 189, "symmetry": "E", "area_percent_of_strongest": null, "kinetic_energy_and_motion": "O 55%, Gd 40%"}, {"frequency_cm-1": 208, "symmetry": "E", "area_percent_of_strongest": null, "kinetic_energy_and_motion": "O 77%, Gd 23%"}, {"frequency_cm-1": 216, "symmetry": "A1", "area_percent_of_strongest": null, "kinetic_energy_and_motion": "O 98%"}, {"frequency_cm-1": 255, "symmetry": "A1", "area_percent_of_strongest": null, "kinetic_energy_and_motion": "O 96%"}, {"frequency_cm-1": 266, "symmetry": "E", "area_percent_of_strongest": null, "kinetic_energy_and_motion": "O 89%"}, {"frequency_cm-1": 304, "symmetry": "E", "area_percent_of_strongest": null, "kinetic_energy_and_motion": "O 99%"}, {"frequency_cm-1": 312, "symmetry": "E", "area_percent_of_strongest": null, "kinetic_energy_and_motion": "O 98%"}, {"frequency_cm-1": 354, "symmetry": "A1", "area_percent_of_strongest": null, "kinetic_energy_and_motion": "O 98%; stretches Gd–O"}, {"frequency_cm-1": 403, "symmetry": "E", "area_percent_of_strongest": null, "kinetic_energy_and_motion": "O 97%; stretches Gd–O"}, {"frequency_cm-1": 448, "symmetry": "E", "area_percent_of_strongest": null, "kinetic_energy_and_motion": "O 98%; stretches Gd–O"}, {"frequency_cm-1": 458, "symmetry": "E", "area_percent_of_strongest": null, "kinetic_energy_and_motion": "O 99%; stretches Gd–O"}, {"frequency_cm-1": 587, "symmetry": "A1", "area_percent_of_strongest": null, "kinetic_energy_and_motion": "O 98%; stretches Gd–O"}], "optical_modes_by_where_symmetry_allows_them": {"Raman": "7A1", "infrared": "8A2", "Raman and infrared": "15E"}, "mean_electronic_permittivity_in_PBEsol": null}, "structure": {"cell": {"a": 6.166, "c": 25.814}, "sites": [["Ba", "3a", 0, 0, 0], ["Ba", "6c", 0, 0, 0.4163], ["Gd", "6c", 0, 0, 0.1557], ["Gd", "6c", 0, 0, 0.2818], ["O", "9d", 0.4266, 0, 0], ["O", "18f", 0.0134, 0.5805, 0.4438]], "relaxed_in": "r²SCAN", "starting_structure": "a calculated one, made by putting other elements into a structure from the Materials Project or the Crystallography Open Database and relaxing it with the learned potential PET-OMat"}, "ground_state": {"method": "r²SCAN", "program": "dft", "energy_above_hull_meV_per_atom": 33, "magnetic_order": "antiferromagnetic", "kind_of_order_is_decided_in_this_method": false}, "notes_on_the_results": {"notes": ["By the unsettled areas, the line of largest area, at 304 cm⁻¹ and of symmetry E, has an efficiency of 107 × 10⁻⁹ per cm and steradian, and 20% of the area of all the transverse lines. Together, they have 542 × 10⁻⁹ per cm and steradian.", "The line at 152 cm⁻¹ is 88% as strong as the strongest, so a small error could make them change places.", "For the three strongest lines by the unsettled areas, the sites with at least 15% of the kinetic energy are: O2 (70%) and O1 (29%) in the E line at 304 cm⁻¹; O2 (44%), O1 (29%) and Ba1 (16%) in the E line at 152 cm⁻¹; O2 (79%) and O1 (19%) in the E line at 312 cm⁻¹. An element's sites are numbered in the structure's order.", "With a least direct gap of only 2.85 eV in PBEsol, the Raman strengths are rough, and in our test a gap of 1.2 eV gave ZnO the wrong strongest line. They grow fast as a gap narrows, so any error in the gap shows in them, and a laser of 2.33 eV that is near the real gap, or above it, gives other strengths, by resonance.", "The lowest frequency is too near zero to tell whether the crystal would distort, since for such a vibration a real one under 55 cm⁻¹ can't be told from an imaginary one.", "An imaginary mode, A2 at 14i cm⁻¹, isn't Raman-active, and so isn't among the lines.", "Its harmonic spectrum, by frozen waves, has a mode of 24i cm⁻¹ at q = (0, 1/2, 1), so the crystal may distort at 0 K, and all of this is for the undistorted structure.", "The remaining notes are on the crystal's structure and ground state.", "The magnetic order is undecided, since the lowest states are too close to rank with confidence.", "The gap depends on the order: in r²SCAN and on the same k-points, another state, with a net moment of 14.0 μB per formula unit, has a gap that is 0.19 eV narrower."]}, "run_times": {"this_property": ["r²SCAN finite-difference Γ-point phonons with their ground state (16 atoms, 32 k-points, spin-polarised): 3.7 min on 16 vCPUs (AMD EPYC).", "PBEsol single point, 3 runs (16 atoms, 32 k-points, spin-polarised): 7 to 22 s each on 4 vCPUs (AMD EPYC), summing to 39 s.", "PBEsol single point (16 atoms, 196 k-points, spin-polarised): 15 s on 16 vCPUs (Intel Xeon).", "PBEsol DFPT Raman tensors and χ⁽²⁾ with their ground state (16 atoms, 4×4×4 k-mesh, 6×6×6 k-mesh for the field's response in a reduced basis, spin-polarised): 19 min on 16 vCPUs (AMD EPYC).", "PBEsol DFPT permittivity and Born charges with their ground state (16 atoms, 32 k-points, further k-points of its own for the field's response, spin-polarised): 27 s on 16 vCPUs (Intel Xeon).", "PBEsol single point with band energies, 2 runs (16 atoms, 196 k-points, spin-polarised): 20 s (bands at 51 k-points) and 29 s (bands at 25 k-points) on 16 vCPUs.", "Together these used 6.5 vCPU-hours."]}}